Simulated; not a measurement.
{"title": "Selective deposition: a molecule's loss from a full layer of SiMe₃Cl [chlorotrimethylsilane] on bare TiN(100), by heat", "notation": "A star marks what is bound to the surface. Where an atom or a bond is called the face's, it may be the layer's.", "scope": "Only a few sorts of loss were searched, and “the by-product” is whatever leaves the layer. The molecule's going back as it came isn't among them. What a scission leaves on the metal wasn't followed further.", "series": [{"series": "Selective deposition: a molecule's loss from a layer of SiMe₃Cl [chlorotrimethylsilane] on each surface, by heat", "what_changes": "the surface"}, {"series": "Selective deposition: a molecule's loss from a layer of each inhibitor on bare TiN(100), by heat", "what_changes": "the inhibitor"}], "method": {"slab": "The slab was cut from the bulk crystal, with 4 atomic layers. The lowest 2 are held at the bulk's places. Its pattern was then repeated in a wider cell. It carries a layer of SiC₃H₉ and Cl from SiMe₃Cl, held by Si–Ti bonds (SiMe₃Cl → SiC₃H₉* + Cl*), with 4 in the cell, or 2.2 per nm². Learned potentials proposed that packing, and it's full by our own criterion. For each sort of loss up to three molecules were tried, from the half that the potential finds better held (or the nearest pairs, for a disulfide), and the easiest is given. A weaker one may go sooner, and the last ones later. For this record DFT relaxed all but the 80 held atoms of the slab's 216 (Ti₈₀Si₄C₁₂H₃₆N₈₀Cl₄), in a periodic cell of 13.36 by 13.36 Å at 90° (1.78 nm²) that is 27.5 Å high.", "dft": "Plane-wave PAW DFT, with a cutoff of 510 eV (around which the plane waves fade out), a 2×2 mesh of k-points shifted from Γ by 0.5 and 0.5 of a step, Gaussian smearing of 0.2 eV and a dipole correction. Structures were converged on r²SCAN+rVV10's own forces, to 0.03 eV/Å unless a doubt says otherwise, by our optimiser, in which a learned potential only chooses the next point. Each energy is then a single point with a search for lower electronic states, magnetic ones included. The values in optB88-vdW, rev-vdW-DF2 and RPBE are such single points on r²SCAN+rVV10's structures, and not those methods' own minima or saddles. RPBE has no dispersion term, so can put a state that dispersion binds, as it does a large adsorbed molecule, far too high.", "search_for_reactions": "The sorts of reaction were chosen by rule, from the molecule's groups and the face's sites. Each was searched with the potential PET-MAD (PET-MAD-S 1.6, learned from r²SCAN without spin), with D3(BJ) added, from many conformers at a few sites of each kind, by climbing from half-made bonds and by driving them. DFT followed the likeliest paths of the likeliest sorts, going by their tops and by how firmly their products are held. A product is its own path's, and a lower one may lie at another site. A saddle has a negative curvature in DFT, and was followed down on both sides. No barrier was searched for between the layer and a path's own start. A lower path, or another reaction altogether, may exist.", "warnings": "The optimiser's points go through the program's interface for dynamics, which can warn of a trajectory's energy whenever the search jumps to an unrelated structure. A real change of electronic state at a given structure shows against its single point, and is then listed as a doubt.", "states": "All of these are r²SCAN+rVV10's, unless a key names another method. An atom's number is its place in the cell, and a bonded neighbour is any atom within about 1.3 times the sum of the covalent radii, which at a saddle can be a mere contact. Energies count from the surface before the step, with any arriving gas far away. An imaginary wavenumber is from DFT's curvature along a direction that the optimiser's model gave, so its size is a lower limit. The dipole is the whole cell's, and is positive where its positive end is on top. Lists of vibrations hold the other atoms still, and so can give a smaller imaginary one. Positions are those of the molecule and the atoms that hold it, with the vacuum along +z."}, "known_errors": ["This method's transition states missed our check against measurements: r²SCAN+rVV10 put 18 of 19, mostly of small molecules on silicon and metals, lower against the gas than experiments do, and was off by 0.38 eV on average (76% of their mean size, or 3.7 decades in a rate at 250 °C), and rev-vdW-DF2 by 0.30 eV (59%). A second check judged r²SCAN+rVV10's mean errors by pass marks that we fixed beforehand. Its measurements are mostly of small molecules, and its desorptions mostly of weakly bound ones, near 200 K. The 55 free-energy barriers to desorption from metals were 22% off, mostly too high, which passes, but is no better than guessing one value for all (rev-vdW-DF2 was 30% off, mostly too low, and misses). Without Au and Ag r²SCAN+rVV10's error is 32%, which would miss. The 31 on bare oxides and graphite were 18% off, which passes (rev-vdW-DF2 was 29% off, and misses). The 20 prefactors of desorption were 1.5 decades off, mostly too high, which only just passes, but is no better than guessing one value for all. The 16 free-energy barriers to a first reaction on metals were 26% off, mostly too low, which misses (rev-vdW-DF2 was 26% off, mostly too low, and misses). The 14 free-energy barriers to a layer's decomposition on metals were 51% off, mostly too high, which misses, and is no better than guessing one value for all (rev-vdW-DF2 was 50% off, and misses). The worst was four times too high, in a perfect layer that left its fragments no free site, and 3 more layers gave no value. The 10 chances that a precursor reacts at a collision were 4.2 decades off, too high in 8, which misses, and is no better than guessing one value for all (rev-vdW-DF2 was 4.0 decades off, too high in 8, and misses). About half of those references are our estimates from the dose that saturates a face, whereas the calculation is for its best site. The 12 chances that H₂ or CH₄ reacts at a collision with a metal were 1.6 decades off, too high in 12, which passes (rev-vdW-DF2 was 1.0 decades off, too high in 10, and passes). The 43 full layers' densities were 27% off, which misses. On metals the outcome was right for 42 of 43 molecules that react on heating, and 18 of 27 that leave whole, which misses. Another 5 of its slowest cases hadn't ended. No rate was checked for a precursor of Mo, Ru or Hf, on a native oxide, or for any precursor on a layer.", "Outside the rates, energies are electronic ones, extrapolated to no smearing, with no zero-point, thermal or entropy terms and no spin–orbit coupling. They hold for this slab and coverage, and the slab's size wasn't varied for this case.", "The layer is one small, perfect patch, and its neighbours' rearranging adds noise to every energy. A molecule beside a gap, a step or an earlier loss may go much sooner. One that has made further bonds to the face or to its neighbours, which this layer leaves out, may go much later.", "These are calculated steps on ideal slabs, and no forecast of whether or where a film grows, even where the methods agree. A rule that we built on such steps called 22 of 50 published cases of selective deposition rightly (44%), where always saying “no selectivity” gets 25."], "doubts": ["Only the scission of one of each molecule's Si–C bonds was searched. Its other bonds may part far sooner.", "Some of these results are doubtful; see the notes after them."], "reactions": [{"sort": "Si–C scission, with which other bonds in the layer change too", "equation": "SiC₃H₉* + Cl* → SiC₂H₆Cl* + CH₃*", "reacting_bonds": {"where_the_path's_search_began": "with the Si brought to a Ti atom bonded to five N, for the first molecule that was tried", "bonds_to_break": ["Si189–C198"], "pairs_that_the_search_drew_together": ["Si189–Ti131"]}, "outcome": "One saddle was found on the path.", "values": [{"quantity": "energy of the highest saddle, from the surface before it", "eV": {"r²SCAN+rVV10": 1.07, "optB88-vdW": 0.95, "rev-vdW-DF2": 0.98, "RPBE": 0.97}, "agreement": "The slab's 3 methods with dispersion agree on the sign, and span 0.12 eV, or 11% of r²SCAN+rVV10's value. RPBE, without dispersion, has the same sign as r²SCAN+rVV10."}, {"quantity": "reaction energy with all the products on the surface, from the surface before it", "eV": {"r²SCAN+rVV10": 0.56, "optB88-vdW": 0.51, "rev-vdW-DF2": 0.53, "RPBE": 0.49}, "agreement": "The slab's 3 methods with dispersion agree on the sign, and span 0.05 eV, or 9% of r²SCAN+rVV10's value. RPBE, without dispersion, has the same sign as r²SCAN+rVV10."}], "states": [{"state": "the path's start", "is": "a minimum", "energy_eV": 0.0, "lengths_Å": {"Si189–C198": 1.92, "Si189–Ti131": 2.67}}, {"state": "the saddle", "is": "a saddle", "energy_eV": 1.07, "lengths_Å": {"Si189–C198": 2.73, "Si189–Ti131": 2.6}, "imaginary_wavenumber_per_cm": 199, "bonded_neighbours_Å": {"Ti131": "N149 2.10, N155 2.11, N111 2.11, N148 2.14, N154 2.15, Si189 2.60", "Si189": "C190 1.88, C194 1.88, Ti131 2.60", "C198": "H201 1.09, H199 1.10, H200 1.10, Ti126 2.18"}, "bader_charges_e": {"Ti131": 1.83, "Si189": 1.59, "C198": -0.49}, "work_function_eV": 4.4, "dipole_e_Å": -1.87, "other_bonds_since_the_reactants": "Ti126–C198 formed"}, {"state": "the path's end", "is": "a minimum", "energy_eV": 0.56, "lengths_Å": {"Si189–C198": 3.61, "Si189–Ti131": 2.62}, "bonded_neighbours_Å": {"Ti131": "N149 2.08, N155 2.12, N148 2.12, N111 2.13, N154 2.17, Si189 2.62", "Si189": "C190 1.88, C194 1.89, Cl216 2.25, Ti131 2.62", "C198": "H199 1.09, H201 1.10, H200 1.10, Ti126 2.11"}, "bader_charges_e": {"Ti131": 1.83, "Si189": 1.74, "C198": -0.43}, "work_function_eV": 4.44, "dipole_e_Å": -1.91, "other_bonds_since_the_reactants": "Ti126–C198 and Si189–Cl216 formed"}], "vibrations_at_its_top": {"method": "r²SCAN+rVV10, harmonic, with imaginary wavenumbers written as negative", "moving_atoms": "CH5ClSi", "zero_point_energy_less_the_reactants_eV": -0.07, "wavenumbers_per_cm": [3081, 3014, 2971, 2964, 2943, 1413, 1373, 1186, 1051, 1041, 969, 924, 552, 490, 461, 405, 383, 244, 216, 180, 165, 119, 112, -169]}, "positions_Å": {"the saddle": "N111 8.02 10.69 10.23; Ti126 6.68 13.32 12.53; Ti131 8.04 10.71 12.34; N148 5.99 11.36 12.30; N149 8.69 12.70 12.34; N154 7.33 8.69 12.33; N155 10.04 10.04 12.32; Si189 7.55 10.83 14.88; C190 8.37 11.26 16.52; C194 5.89 10.02 15.27; C198 6.37 13.28 14.69; H199 6.98 12.88 15.51; H200 6.55 14.35 14.82; H201 5.32 13.09 14.95", "the path's end": "N111 8.02 10.69 10.23; Ti126 6.66 13.37 12.56; Ti131 8.03 10.73 12.36; N148 6.00 11.37 12.34; N149 8.68 12.70 12.36; N154 7.33 8.67 12.32; N155 10.04 10.04 12.33; Si189 7.81 10.16 14.91; C190 8.25 10.96 16.54; C194 6.03 9.56 15.17; C198 6.39 13.47 14.65; H199 7.35 13.23 15.12; H200 6.11 14.48 14.97; H201 5.62 12.79 15.02; Cl216 9.13 8.34 14.94"}}], "rates": {"about": "Rates are by transition-state theory, from each named method's energies on r²SCAN+rVV10's structures, with a value for each temperature. The spread is the range of the methods' logarithms. rev-vdW-DF2 and optB88-vdW are close kin, so their agreement shows little. Gases are ideal, with their translation, rigid rotation, symmetry number and spin. Calculated vibrations are r²SCAN+rVV10's harmonic ones, of the whole molecule and of the surface's light atoms that it engages. A small imaginary one counts as real, and any under 50 cm⁻¹ is raised to that. Estimated vibrations come from a rule of ours, which turns a gas's rigid motions into soft vibrations and is fitted to calculated ones, so their prefactors are only typical ones. On 919 calculated states, most of them outside that fit, it misses the free energy's thermal part by 12% on average (about 13-fold in a rate at 280 °C), and by far more with bulky ligands, so it's shifted to match a like calculated state where there is one. “At once” marks a constant over kT/h, about 10¹³ s⁻¹, where this theory fails and no spread is given. A reaction's rate is how fast an unreacted site is converted for good, if that were its only reaction. A product can fall back until its by-product leaves, or until a further step uses it up, which is assumed to take a second. Only the time that a site spends unreacted is counted, so a rate can exceed that step's. Tunnelling, other conformers and a weakly bound molecule's free gliding are left out, so the spread isn't the whole error. These are single steps on an ideal face, and not rates of growth.", "celsius": [150, 250, 350, 450], "reactions": [{"equation": "SiC₃H₉* + Cl* → SiC₂H₆Cl* + CH₃*", "note": "By r²SCAN+rVV10 at 150 °C its product mostly falls back, so its rate rests on the assumed further step, and would be higher if that is quicker, as when its parts move apart on the metal or one of them desorbs.", "vibrations": "calculated and estimated", "over_its_transition_state": {"log10_prefactor_per_second_at_250_C": 13.4, "arrhenius_activation_energy_eV_at_250_C": {"r²SCAN+rVV10": 1.04, "rev-vdW-DF2": 0.95, "optB88-vdW": 0.92}, "log10_rate_constant_per_second": {"r²SCAN+rVV10": [1.1, 3.4, 5.0, 6.2], "rev-vdW-DF2": [2.2, 4.3, 5.8, 6.8], "optB88-vdW": [2.5, 4.6, 6.0, 7.0], "spread": [1.4, 1.2, 1.0, 0.8]}}, "log10_reverse_rate_constant_per_second": {"r²SCAN+rVV10": [6.8, 8.1, 9.0, 9.6], "rev-vdW-DF2": [7.6, 8.7, 9.5, 10.1], "optB88-vdW": [7.6, 8.8, 9.5, 10.1], "spread": [0.8, 0.7, 0.5, 0.5]}, "log10_rate_of_first_reaching_its_product_per_site_per_second": {"r²SCAN+rVV10": [1.1, 3.4, 5.0, 6.2], "rev-vdW-DF2": [2.2, 4.3, 5.8, 6.8], "optB88-vdW": [2.5, 4.6, 6.0, 7.0], "spread": [1.4, 1.2, 1.0, 0.8]}, "log10_rate_per_site_per_second": {"r²SCAN+rVV10": [-5.7, -4.6, -3.9, -3.4], "rev-vdW-DF2": [-5.5, -4.4, -3.7, -3.2], "optB88-vdW": [-5.2, -4.2, -3.5, -3.0], "spread": [0.5, 0.4, 0.4, 0.4]}}]}, "notes_on_the_results": {"doubts": ["In SiC₃H₉* + Cl* → SiC₂H₆Cl* + CH₃* nothing was followed to the gas. Its products lie where the path ended, which may be far above their lowest places. So the molecule may decompose nearly as fast as it crosses that top."]}, "run_times": ["r²SCAN+rVV10 relaxation, with the learned potential PET-MAD choosing the steps (216 atoms): 268 s on 16 vCPUs (AMD EPYC).", "r²SCAN+rVV10 single point, with a search for lower electronic states, 4 runs (216 atoms): 1,341 to 3,243 s each on 16 vCPUs (AMD EPYC, Intel Xeon).", "search for the step's paths with the learned potential PET-MAD and D3(BJ) (216 atoms): 2,869 s on 32 vCPUs (AMD EPYC).", "r²SCAN+rVV10 search for saddles and their ends in the DFT code, with the learned potential PET-MAD choosing the steps (216 atoms): 2,404 s on 16 vCPUs (AMD EPYC).", "rev-vdW-DF2 single point, with a search for lower electronic states (216 atoms): 1,259 s on 16 vCPUs (Intel Xeon).", "optB88-vdW single point, with a search for lower electronic states (216 atoms): 495 s on 16 vCPUs (AMD EPYC).", "RPBE single point, with a search for lower electronic states (216 atoms): 439 s on 16 vCPUs (AMD EPYC).", "rev-vdW-DF2 single points on 2 structures in the DFT code, with a search for lower electronic states (216 atoms): 2,199 s on 16 vCPUs (Intel Xeon).", "optB88-vdW single points on 2 structures in the DFT code, with a search for lower electronic states (216 atoms): 2,623 s on 16 vCPUs (Intel Xeon).", "RPBE single points on 2 structures in the DFT code, with a search for lower electronic states (216 atoms): 3,677 s on 16 vCPUs (Intel Xeon).", "r²SCAN+rVV10 force constants by finite differences in the DFT code, 2 runs (216 atoms): 2,668 to 5,134 s each on 16 vCPUs (AMD EPYC, Intel Xeon)."]}